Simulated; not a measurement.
{"formula": "Ag2PbCuBr6", "space_group": "P1", "property": "magnetic ground state among collinear orders", "method": {"name": "r²SCAN+rVV10", "program": "dft", "known_error": "On oxides and halides that come out as metals without a U in our tests, it told rightly whether a magnet has a net moment or is an antiferromagnet in 25 of 44, and gave moments to 32 of 38 that have no magnetic order. Its competing phases and elements may have used any of our builds. Put on one zero, their energies agreed within 0.13 meV per atom in nine of ten, but about one magnetic run in fifty ended in another state."}, "notes": ["The moments are spins alone, and a site's is that within a sphere whose radius is about 0.4 of its atom's shortest bond.", "A label such as Ag1 counts that element's sites, in the structure's order.", "The values with spin–orbit coupling rest on a further run, with no atom moved and the spins started along c. All the others leave it out.", "r²SCAN binds monovalent Cu in halides too weakly against divalent Cu and the metal, by 0.3 to 0.5 eV for each Cu atom in our tests against measurement. So it makes the real CuCl, CuBr and CuI unstable, and halides with less Cu too stable.", "Without a U, r²SCAN+rVV10 can turn an insulating oxide or halide with moments into a metal.", "r²SCAN+rVV10 can give a metal moments that are too large, or that the real one lacks, and can choose the wrong order."], "caution": "Some of these results are doubtful; see the notes after them.", "values": {"magnetic_order": "ferromagnetic", "kind_of_order_is_decided_in_this_method": false, "net_moment_μB_per_formula_unit": 0.98, "magnetisation_T": 0.041, "site_moments_μB": {"Ag1": 0.04, "Ag2": 0.04, "Cu": 0.42, "Br1": 0.07, "Br2": 0.08, "Br3": 0.08, "Br6": 0.07}, "spin_polarisation_at_fermi_level_percent": -58, "with_spin_orbit": {"sizes_of_spin_moments_μB": {"Cu": 0.42}, "net_spin_moment_μB_per_formula_unit": 0.96}, "without_it_on_the_same_k_points": {"sizes_of_spin_moments_μB": {"Cu": 0.42}, "net_spin_moment_μB_per_formula_unit": 0.97}, "list_of_orders": [{"order": "spins opposed in none of the Cu–Cu pairs at 6.88 Å, all at 6.91 Å and none at 7.40 Å", "energy_meV_per_magnetic_atom": -0.4}, {"order": "parallel spins", "energy_meV_per_magnetic_atom": 0}, {"order": "spins opposed in none of the Cu–Cu pairs at 6.88 Å, all at 6.91 Å and all at 7.40 Å", "energy_meV_per_magnetic_atom": 0.2}, {"order": "spins opposed in all of the Cu–Cu pairs at 6.88 Å, all at 6.91 Å and none at 7.40 Å", "energy_meV_per_magnetic_atom": 0.6}]}, "structure": {"cell": {"a": 6.877, "b": 6.913, "c": 7.4, "alpha": 63.61, "beta": 89.86, "gamma": 64.06}, "sites": [["Ag", "1a", 0, 0, 0], ["Ag", "1a", 0.5, 0.0023, 0.5337], ["Pb", "1a", 0.6917, 0.6092, 0.0886], ["Cu", "1a", 0.183, 0.6178, 0.5736], ["Br", "1a", 0.1161, 0.4783, 0.3333], ["Br", "1a", 0.2608, 0.7755, 0.7946], ["Br", "1a", 0.3894, 0.7989, 0.3347], ["Br", "1a", 0.5814, 0.1419, 0.801], ["Br", "1a", 0.7912, 0.091, 0.3073], ["Br", "1a", 0.9522, 0.4723, 0.7922]], "relaxed_in": "r²SCAN+rVV10", "starting_structure": "a calculated one from the Alexandria database"}, "ground_state": {"method": "r²SCAN+rVV10", "program": "dft", "energy_above_hull_meV_per_atom": 61}, "notes_on_the_results": {"notes": ["By their coarse meshes of k-points, the list's energies can be several meV off.", "The polarisation is averaged over about 0.1 eV, and is negative since it favours the minority spin.", "The magnetic order is undecided, since the lowest states are too close to rank with confidence. One of them has opposed spins and no net moment, and the values are for another.", "This is the lowest state found from 20 collinear starts. The list's distances and energies, per Cu, are from rougher runs with fewer k-points, on the structure relaxed from parallel spins. With the full k-points, and relaxed only where that promised a gain, the best other state lies 0.4 meV per Cu higher. The list leaves out further states, from +0.8 up.", "The majority spin has a gap of 2.86 eV, with the Fermi level within 0.05 eV of its lower edge."]}}